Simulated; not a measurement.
{"formula": "NaMnSi2O6", "space_group": "C2/c", "property": "band gap", "method": {"name": "HSE06, without phonons or spin–orbit coupling", "program": "dft", "known_error": "In our tests on 44 magnetic insulators of 3d metals, HSE06 missed the measured gap, mostly an edge of absorption, by 0.7 eV on average, and was usually too wide."}, "notes": ["Excitations within a partly filled d shell can absorb light far below this gap.", "The remaining notes are on the crystal's structure and ground state.", "r²SCAN+U can choose the wrong magnetic order, or give one to a crystal that really has none."], "structure": {"cell": {"a": 9.523, "b": 8.618, "c": 5.369, "beta": 105.1}, "sites": [["Na", "4e", 0, 0.2022, 0.25], ["Mn", "4e", 0, 0.5937, 0.25], ["Si", "8f", 0.2055, 0.0885, 0.7522], ["O", "8f", 0.1183, 0.4234, 0.1636], ["O", "8f", 0.1387, 0.2596, 0.695], ["O", "8f", 0.1435, 0.0082, 0.98]], "relaxed_in": "r²SCAN+U (U = 1.7 eV on Mn)", "starting_structure": "a measured one from the Crystallography Open Database"}, "values": {"band_gap_eV": 2.95, "gap_type": "direct", "valence_top_at": "Γ", "conduction_bottom_at": "Γ", "least_direct_gap_eV": 2.95, "sizes_of_the_largest_moments_within_atomic_spheres_μB": {"Mn": 3.33}}, "ground_state": {"method": "r²SCAN+U", "program": "dft", "energy_above_hull_meV_per_atom": 0, "band_gap_eV": 1.33, "magnetic_order": "ferromagnetic"}, "notes_on_the_results": {"notes": ["Both edges belong to the majority spin."]}, "run_times": {"this_property": ["HSE06 single point with band energies (20 atoms, 36 k-points, bands at 5 k-points, spin-polarised): 37 s on 16 vCPUs (AMD EPYC)."]}}